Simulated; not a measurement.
{"formula": "(H3O)HSO4", "space_group": "P2_1/c", "property": "orbital make-up of the electronic states", "method": {"name": "r²SCAN+rVV10, with Löwdin's projections of the states", "program": "our DFT code", "known_error": "In our tests on 61 crystals, our DFT code and VASP agreed within 0.05 eV on a centre and 1 point on a share nine times in ten, but another choice of orbitals often changes a share by 10 to 60% of itself, and typically moves a centre by 0.1 eV, or by 0.3 for an early metal's d and 0.7 for a metal's p."}, "notes": ["Our DFT code projects the states on free atoms' orbitals, made orthogonal by Löwdin's method, and our own script averages over energy, so counts and shares are approximate.", "A shell's centre is the mean energy of the middle 80% of its filled states, over all its element's atoms, and its marks are the means around their 10% and 90% points. Its count includes its share of the bonds, so a formally empty shell has one too.", "What a shell has below the lowest energy that is counted, as in the 2s bands of N, O and F, is left out, so its count can be short.", "Energies are from the valence-band top, and states are counted down to −12 eV. A shell may have gaps between its marks, so its centre is a mean and needn't be a level. Weight in a distant band can pull a mark far out, and the centre too.", "The shares of the highest filled and the lowest empty state are means over any states that are degenerate with them. Those within 0.3 eV can differ, since a flatter band nearby can outweigh that state.", "The remaining notes are on the crystal's structure and ground state.", "In a crystal of molecules, the gap in r²SCAN+rVV10 was typically 35 to 45% narrower than by G₀W₀ in our tests."], "caution": "Some of these results are doubtful; see the notes after them.", "structure": {"cell": {"a": 6.944, "b": 6.917, "c": 8.005, "beta": 106.19}, "sites": [["H", "4e", 0.0932, 0.1834, 0.104], ["H", "4e", 0.2313, 0.6656, 0.795], ["H", "4e", 0.2769, 0.6163, 0.2252], ["H", "4e", 0.4073, 0.6933, 0.4177], ["S", "4e", 0.2494, 0.1557, 0.4569], ["O", "4e", 0.0559, 0.2408, 0.4926], ["O", "4e", 0.1713, 0.0638, 0.2852], ["O", "4e", 0.2701, 0.6973, 0.328], ["O", "4e", 0.3385, 0.0145, 0.5904], ["O", "4e", 0.3841, 0.1834, 0.9545]], "relaxed_in": "r²SCAN+rVV10", "starting_structure": "a measured one from the Crystallography Open Database"}, "values": {"filled_shells": {"H 1s": {"electrons_per_atom": 0.4, "centre_eV": -8.0, "lower_mark_eV": -9.8, "upper_mark_eV": -5.0}, "S 3p": {"electrons_per_atom": 1.3, "centre_eV": -6.03, "lower_mark_eV": -8.7, "upper_mark_eV": -3.4}, "O 2p": {"electrons_per_atom": 4.9, "centre_eV": -3.3, "lower_mark_eV": -8.1, "upper_mark_eV": -0.4}}, "shares_within_0.3_eV_of_the_valence_band_top_percent": {"O 2p": 99, "the rest": 1}, "shares_within_0.3_eV_of_the_conduction_band_bottom_percent": {"H 1s": 46, "O 2p": 7, "the rest": 47}, "shares_of_the_highest_filled_state_percent": {"O 2p": 99, "the rest": 1}, "shares_of_the_lowest_empty_state_percent": {"H 1s": 47, "O 2p": 6, "the rest": 47}}, "ground_state": {"method": "r²SCAN+rVV10", "program": "our DFT code", "energy_above_hull_meV_per_atom": 0, "magnetic_order": "none"}, "notes_on_the_results": {"notes": ["The rest of the states lies in shells that aren't named, such as most elements' outer s, or in no orbital, as between the atoms. At the conduction-band bottom it is so large that the named shells are a poor description."]}, "run_times": {"this_property": ["Our DFT code, r²SCAN+rVV10 single point with density of states (40 atoms, 4×4×4 k-mesh, 576-point k-mesh for the density of states): 59 s on 16 vCPUs (AMD EPYC)."]}}